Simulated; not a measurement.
{"formula": "Sc2Se3", "space_group": "Fddd", "property": "point defect", "of": {"defect": "interstitial Li"}, "method": {"name": "r²SCAN supercell at one k-point, searched from several starting structures in PBEsol, corrected for its size, and set against HSE06's band edges", "program": "VASP 6.6.1, with our DFT code for the band edges and the permittivity, and pydefect 0.10.1 for the correction", "known_error": "This sort of defect wasn't checked systematically, but donors' levels deeper than 0.1 eV were 0.4 eV from measured ones on average, and anion vacancies' 0.6 eV; formation energies were 0.5 eV off for Schottky and Frenkel pairs, nearly all in halides, and a like calculation of neutral oxygen vacancies was 0.8 eV off."}, "notes": ["Charges from +1 to −1 were calculated, in a supercell of 60 atoms whose images lie 10.9 Å apart. There, at one mean-value k-point, away from Γ, VASP relaxed eight defect structures with PBEsol, and then, with r²SCAN, the best at each charge that the defect held. A relaxation stops, often at its first step in the second functional, once it is predicted to gain under 4 meV more in the first or 8 meV in the second, and that gain is counted. One that runs out of steps may have up to 50 meV left. The size correction (after Kumagai and Oba) uses a static permittivity of 21 to 22 by axis.", "Only its likeliest places were calculated, so a lower one may have been missed. Only the nearest neighbours are listed, so longer bonds may be left out."], "structure": {"origin_choice": 2, "cell": {"a": 7.724, "b": 10.88, "c": 23.077}, "sites": [["Sc", "16g", 0.125, 0.125, 0.042], ["Sc", "16g", 0.125, 0.125, 0.3762], ["Se", "16e", 0.3704, 0.125, 0.125], ["Se", "32h", 0.1198, 0.3722, 0.2066]], "relaxed_in": "r²SCAN", "starting_structure": "a calculated one from the Materials Project"}, "values": {"host_band_gap_eV": 1.46, "stable_charges": [1, 0], "transition_levels": [{"charges": "+1/0", "above_valence_band_eV": 1.44, "below_conduction_band_eV": 0.02, "kind": "shallow donor"}], "formation_energy_with_fermi_level_at_valence_band_top_eV": {"+1": -1.45, "0": -0.01}, "formation_energy_with_fermi_level_in_mid_gap_eV": -0.72, "growth_for_these_energies": {"favours_the_defect": "most", "chemical_potentials_from_elements_at_0_K_eV": {"Li": -1.38}, "in_equilibrium_with": ["solid Sc₃Se₄ (structure by analogy)", "solid LiScSe₂ (structure by analogy)"]}}, "ground_state": {"method": "r²SCAN", "program": "our DFT code", "energy_above_hull_meV_per_atom": 0, "magnetic_order": "none"}, "notes_on_the_results": {"notes": ["Aligned by the mean electrostatic potential, HSE06's valence-band top lies 0.20 eV below r²SCAN's, and its conduction-band bottom 0.27 eV above r²SCAN's, whose gap is 0.99 eV with the supercell's settings. Unless it is said below, a deep level stays put while those edges move, so its depth changes by that edge's shift.", "The level (+1/0) is shallow: no deeper state of its electron was found by a search that began in PBEsol, and a hydrogen-like model with a calculated band mass of 0.52 free-electron masses binds it by roughly 0.016 eV.", "At a charge of +1, it has 6 Se at 2.73 to 2.77 Å.", "From its element at 0 K, whatever else that would form, it costs 1.38 eV less.", "With the Fermi level less than 1.45 eV above the valence-band top its energy is below zero, so it would form until it had pushed the Fermi level back. When neutral it costs about nothing, so it mixes freely with the host.", "The remaining notes are on the crystal's structure and ground state.", "At its size, the gap in r²SCAN is typically 20 to 40% too narrow, by our tests, and can be under half the real one."]}, "run_times": {"this_property": ["Our DFT code, r²SCAN single point (20 atoms, 25 k-points): 17 s on 4 vCPUs (Intel Xeon Platinum 8488C).", "Our DFT code, HSE06 single point (20 atoms, 32 k-points): 48 min on 32 vCPUs (AMD EPYC).", "Our DFT code, r²SCAN single point with band energies (20 atoms, 63 k-points, bands at 4 k-points): 27 s on 4 vCPUs (AMD EPYC).", "Our DFT code, r²SCAN DFPT Γ-point phonons, permittivity and Born charges with their ground state (20 atoms, 48 k-points, further k-points of its own for the field's response): 8 s on one H100 GPU.", "pydefect, finite-size charge corrections, 8 runs: 2 to 4 s each on 4 vCPUs, summing to 19 s.", "Its runs, timed or not, include those on the perfect crystal, and any on an element, but not those behind its hull of competing phases."]}}